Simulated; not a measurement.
{"formula": "Ca2Rh2Ga3Sn", "space_group": "Cm", "property": "surface energy and work function", "of": {"face": "(0 1 0)", "termination": "Ca2Rh2Ga3Sn, with Ca2Rh2Ga3Sn at 2.11 Å beneath it as cut"}, "method": {"name": "r²SCAN on a slab", "program": "dft", "known_error": "In our r²SCAN tests, work functions were 0.2 eV too low on average and up to 0.7 (37 faces of 16 crystals), and five elements' mean surface energies within 21% of measurement; compounds' are untested."}, "notes": ["The surface stress is rough: in our test on one face of a metal, it went from 0.8 to 1.9 N/m with the mesh and the thickness.", "The slab is bare and stoichiometric. A learned potential (PET-OMat) chose its cut and starting positions, from which r²SCAN relaxed it. A reconstruction may have been missed, and no other thickness was tried.", "The values leave out spin–orbit coupling."], "values": {"surface_energy_J_per_m2": 1.23, "work_function_eV": 3.78, "tensile_surface_stress_averaged_over_directions_N_per_m": 1.3, "outer_atoms_move_out_from_slab_middle_A": {"Ga": {"least": -0.18, "greatest": -0.08}, "Rh": -0.17, "Ca": -0.05, "Sn": 0.21}}, "structure": {"cell": {"a": 10.474, "b": 4.225, "c": 7.151, "beta": 90.23}, "sites": [["Ca", "2a", 0, 0, 0], ["Ca", "2a", 0.1297, 0, 0.5221], ["Rh", "2a", 0.2725, 0, 0.0119], ["Rh", "2a", 0.8475, 0, 0.5263], ["Ga", "2a", 0.4035, 0, 0.7143], ["Ga", "2a", 0.7172, 0, 0.8257], ["Ga", "2a", 0.7204, 0, 0.2098], ["Sn", "2a", 0.4203, 0, 0.3171]], "relaxed_in": "r²SCAN", "starting_structure": "a calculated one from the Open Quantum Materials Database", "slab": {"atoms": 40, "thickness_A": 10.6, "surface_cell": {"a": 7.15, "b": 10.47, "gamma": 89.8}}}, "ground_state": {"method": "r²SCAN", "program": "dft", "energy_above_hull_meV_per_atom": 41, "magnetic_order": "none"}, "notes_on_the_results": {"notes": ["The cut breaks 16.0 Ca–Ga (3.10 to 3.47 Å), 8.0 Rh–Ga (2.56 to 2.60 Å), 5.3 Ca–Rh (3.11 to 3.19 Å), 5.3 Ca–Sn (3.21 to 3.38 Å), 2.7 Ga–Ga (2.99 Å), 2.7 Ga–Sn (3.07 Å) and 2.7 Rh–Sn (2.70 Å) bonds per nm², for the two new faces together."]}, "run_times": {"this_property": ["The learned potential PET-OMat, first guess at the structure, which DFT may not use (8 atoms): 12 s on 4 vCPUs (AMD EPYC).", "The learned potential PET-OMat, screening and relaxations of candidate slabs, 3 runs (at most 112 atoms): from 38 s (1 face) to 4.8 min (14 faces) on 16 vCPUs, summing to 6.5 min.", "r²SCAN relaxation in a fixed cell, 4 runs (cell with vacuum): from 23 s (16 atoms, 81 k-points, 6 steps) to 2.1 min (40 atoms, 24 k-points, 7 steps) on 16 vCPUs, summing to 3.9 min.", "r²SCAN single point, 7 runs: from 15 s (8 atoms, 1,352 k-points) to 2.2 min (40 atoms, 48 k-points, cell with vacuum) on 16 vCPUs, summing to 7.7 min.", "Together these used 4.8 vCPU-hours.", "These runs were for 4 cuts of its faces together."]}}